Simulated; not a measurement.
{"material": "amorphous Zn₆₀In₂₄W₁₆ oxide", "family": "amorphous oxide semiconductors", "design": {"base": "Zn", "second": "W", "second_percent": 16, "third": "In", "third_percent": 24, "fourth": null, "fourth_percent": 0}, "nominal_atomic_percent": {"In": 9.84, "O": 59.02, "W": 6.56, "Zn": 24.59}, "method": "One cell of this glass, which learned potentials quenched from the melt and DFT then relaxed. One cell's values scatter about the glass's. Springs kept the hot anions from pairing. So fast a quench leaves more disorder than a real glass has, and the composition may really crystallise or unmix. VASP then calculated the cells in r²SCAN+rVV10 at one k-point, without spin. A cell counts as relaxed if no force is over 0.15 eV/Å. A learned potential proposes how the ions follow a strain or a field, and directions in which it slides are pinned. That can leave one cell's modulus a fifth too high. The moduli are Voigt's averages, an upper bound. Neighbours are counted within 1.32 times the cation's usual distance to its three nearest anions, and their means are over the cations. The mean bond length averages each kind of bond's median. The formation energy is from the elements' crystals and molecules, whose runs had their own cutoff and k-meshes, with no correction. The electrons' responses are plain r²SCAN's. The spectrum is of independent electrons on a finer mesh, with the empty bands raised by HSE06's shift. Tauc's line is fitted where α is 30,000 to 200,000 per cm, and no gap is given where it ends well below the cells' lowest transitions. The index is at 633 nm, from ε∞ in a finite field, with that spectrum's dispersion.", "check_against_measurements": {"summary": "Against measurements on dense films and bulk glasses of oxides and oxynitrides, this method's mean error, and its root-mean-square error in a change, were: density 1% low and 5% (45 cases); Young's modulus 18% low and 21% (29 cases); index 1% high and 3% (34 cases); dielectric constant κ 3% low and 37% (76 cases); Tauc gap 13% low and 23% (31 cases, and 1 with no value). Over amorphous materials of all sorts, they were 1% high and 2% for 50 bond lengths, and 1% high and 13% for 53 coordination numbers. No formation energy or thermal conductivity was compared.", "properties": {"density": {"bar": "met", "least_change_taken_as_resolved": "12%"}, "Young's modulus": {"bar": "missed, with an error in a change of 21% (23% among films), against a bar of 11% and 64% for predicting no change", "least_change_taken_as_resolved": "26%"}, "refractive index": {"bar": "missed, with an error in a change of 4.1% among films, against a bar of 3.5% and 19% for predicting no change", "least_change_taken_as_resolved": "7%"}, "dielectric constant κ": {"bar": "missed, with an error in a change of 37% (45% among films), against a bar of 15% and 90% for predicting no change", "least_change_taken_as_resolved": "57%"}, "mean bond length": {"bar": "missed, with an error in a change of 2.7% among films, against a bar of 2% and 22% for predicting no change", "least_change_taken_as_resolved": "4%"}, "mean coordination number": {"bar": "missed, with an error in a change of 13% (15% among films), against a bar of 10% and 69% for predicting no change", "least_change_taken_as_resolved": "17%"}}}, "atoms_in_the_cell": {"In": 10, "O": 61, "W": 7, "Zn": 25}, "density_g_per_cm3": 6.135, "youngs_modulus_gpa": 61.02, "mean_coordination": 4.548, "mean_bond_length_angstrom": 2.005, "formation_energy_ev_per_atom": -1.777, "bulk_modulus_gpa": 59.782, "shear_modulus_gpa": 22.942, "failures": [], "structure_from_the_learned_potential": {"cubic_cell_side_angstrom": 11.241, "positions_angstrom": {"In": [[11.138, 0.475, 5.783], [6.264, 7.559, 9.164], [10.497, 3.356, 10.662], [9.643, 8.027, 9.002], [7.862, 1.263, 1.079], [0.539, 9.047, 2.989], [1.96, 1.102, 3.65], [6.305, 6.505, 5.483], [6.224, 3.492, 2.675], [2.667, 6.552, 6.083]], "O": [[6.42, 4.76, 1.018], [6.798, 1.138, 10.347], [2.909, 5.329, 7.924], [9.615, 9.335, 2.653], [8.898, 6.011, 2.8], [8.224, 10.48, 0.387], [3.134, 2.189, 8.411], [2.926, 5.432, 1.6], [9.666, 9.984, 5.864], [4.716, 2.74, 6.609], [3.658, 0.194, 10.809], [0.673, 1.525, 10.24], [0.993, 7.625, 1.54], [5.876, 7.791, 7.124], [2.662, 8.249, 10.463], [4.587, 11.035, 7.474], [3.897, 3.17, 11.01], [0.441, 4.724, 3.427], [8.502, 3.211, 2.597], [1.955, 1.766, 1.742], [0.791, 2.307, 4.976], [7.264, 8.007, 1.455], [0.183, 6.937, 8.9], [6.002, 4.024, 9.021], [3.403, 1.148, 5.156], [4.229, 6.794, 4.759], [10.728, 7.747, 4.398], [6.623, 2.293, 4.547], [7.07, 10.869, 5.896], [8.065, 6.675, 9.417], [0.822, 10.326, 1.164], [9.444, 7.359, 6.902], [7.684, 0.098, 3.048], [5.708, 9.338, 9.93], [4.149, 3.554, 3.146], [8.298, 9.665, 8.63], [7.125, 4.976, 6.616], [9.741, 1.765, 0.578], [4.989, 9.421, 4.717], [3.24, 10.337, 2.772], [1.01, 4.234, 10.075], [0.691, 10.808, 4.139], [0.664, 5.949, 5.991], [4.749, 6.465, 10.246], [5.978, 1.751, 1.603], [0.143, 9.581, 9.378], [7.753, 7.91, 4.718], [9.309, 1.324, 4.953], [4.366, 7.8, 2.197], [6.174, 5.44, 3.639], [10.615, 4.52, 1.252], [2.4, 4.35, 5.294], [9.811, 8.167, 0.017], [2.849, 8.1, 7.474], [1.793, 0.249, 7.144], [2.204, 8.292, 4.278], [11.192, 3.743, 7.087], [8.966, 3.601, 9.234], [9.855, 4.18, 4.794], [7.826, 1.894, 7.321], [10.305, 0.82, 7.635]], "W": [[3.423, 1.042, 7.03], [3.786, 8.805, 3.584], [8.727, 8.956, 1.18], [7.658, 0.803, 4.652], [9.733, 4.486, 2.92], [9.376, 8.263, 5.405], [0.512, 4.237, 5.368]], "Zn": [[7.13, 10.568, 9.85], [9.644, 2.7, 7.589], [3.886, 3.168, 4.948], [3.339, 6.912, 8.991], [3.057, 3.43, 1.507], [3.926, 9.676, 10.274], [5.607, 9.578, 6.56], [0.78, 8.706, 11.146], [6.646, 3.165, 6.401], [6.986, 6.242, 2.042], [2.219, 2.709, 10.087], [0.85, 5.206, 8.434], [4.155, 5.61, 3.175], [1.274, 8.452, 8.365], [7.778, 5.071, 8.441], [5.294, 4.618, 10.762], [0.34, 0.183, 8.953], [8.545, 11.138, 7.445], [2.595, 11.184, 1.052], [0.078, 0.756, 0.706], [0.989, 5.74, 1.762], [4.995, 1.524, 11.17], [3.451, 7.007, 0.556], [4.263, 3.967, 8.127], [7.238, 2.499, 9.132]]}}, "structure_relaxed_by_dft": {"cubic_cell_side_angstrom": 11.095, "positions_angstrom": {"In": [[0.096, 0.506, 5.624], [6.129, 7.377, 9.161], [10.296, 3.371, 10.561], [9.53, 7.94, 8.832], [7.691, 1.185, 1.037], [0.593, 8.99, 2.923], [2.353, 1.158, 3.487], [6.222, 6.43, 5.402], [5.865, 3.223, 2.669], [2.685, 6.678, 6.049]], "O": [[6.314, 4.515, 1.091], [6.695, 1.144, 10.128], [2.86, 5.314, 7.808], [9.495, 9.207, 2.657], [8.476, 5.787, 3.079], [8.088, 10.262, 0.341], [2.981, 2.244, 8.256], [2.84, 5.307, 1.699], [9.766, 9.788, 5.709], [4.664, 2.685, 6.566], [3.439, 0.245, 10.415], [0.535, 1.613, 10.085], [1.157, 7.501, 1.504], [5.823, 7.636, 7.106], [2.58, 8.21, 10.31], [4.67, 10.863, 7.623], [3.831, 3.129, 10.846], [0.361, 4.595, 3.334], [8.286, 3.03, 2.68], [1.756, 1.715, 1.58], [1.22, 2.425, 5.009], [7.183, 7.745, 1.487], [0.26, 6.913, 8.746], [5.958, 4.066, 8.882], [3.486, 0.844, 5.251], [4.248, 7.0, 4.707], [10.607, 7.515, 4.175], [6.494, 2.149, 4.489], [7.143, 10.654, 5.846], [7.992, 6.597, 9.326], [0.738, 10.164, 1.084], [9.355, 7.194, 6.738], [7.579, 11.093, 2.981], [5.647, 9.166, 9.947], [3.792, 2.808, 3.148], [8.178, 9.531, 8.424], [7.158, 4.911, 6.411], [9.545, 1.794, 0.63], [5.047, 9.502, 4.66], [3.318, 10.317, 2.619], [1.003, 4.326, 10.178], [0.837, 10.862, 3.913], [0.722, 5.968, 5.835], [4.609, 6.368, 10.254], [5.767, 1.51, 1.541], [0.031, 9.511, 9.218], [7.617, 7.864, 4.638], [9.321, 1.275, 4.774], [4.396, 7.766, 2.178], [5.7, 5.112, 3.702], [10.204, 4.6, 1.269], [2.578, 4.705, 4.925], [9.723, 7.969, 0.064], [2.931, 8.154, 7.465], [1.814, 0.072, 7.204], [2.225, 8.39, 4.258], [0.09, 3.796, 7.014], [8.898, 3.61, 9.035], [9.798, 4.02, 4.849], [7.792, 1.896, 7.138], [10.274, 0.882, 7.414]], "W": [[3.429, 0.925, 7.056], [3.854, 8.812, 3.553], [8.598, 8.766, 1.193], [7.645, 0.739, 4.571], [9.456, 4.344, 2.982], [9.31, 8.109, 5.235], [0.609, 4.26, 5.25]], "Zn": [[7.016, 10.422, 9.642], [9.588, 2.744, 7.365], [3.746, 3.193, 5.016], [3.185, 6.81, 8.996], [2.867, 3.37, 1.442], [3.85, 9.598, 9.859], [5.638, 9.441, 6.543], [0.697, 8.566, 10.953], [6.557, 3.131, 6.246], [6.633, 6.053, 2.136], [2.133, 2.688, 9.972], [0.844, 5.129, 8.407], [3.757, 5.547, 3.378], [1.3, 8.518, 8.242], [7.756, 5.068, 8.23], [5.214, 4.543, 10.657], [0.369, 0.248, 8.818], [8.569, 11.018, 7.326], [2.506, 10.974, 0.879], [0.06, 0.838, 0.798], [0.843, 5.62, 1.622], [4.863, 1.446, 10.904], [3.251, 7.015, 0.695], [4.193, 3.935, 8.067], [7.178, 2.517, 8.941]]}}, "run_times": ["melt and quench on the learned potential PET-MAD-S 1.6 (with VASP's single points, to correct its pressure), 6 runs (99 to 103 atoms): 2,686 to 4,131 s each on 16 vCPUs (AMD EPYC).", "r²SCAN+rVV10 relaxation in VASP, 6 runs (99 to 103 atoms): 2,983 to 8,740 s each on 16 vCPUs (AMD EPYC, Intel Xeon).", "r²SCAN response to a field in VASP, 4 runs (99 to 103 atoms): 2,188 to 4,069 s each on 16 vCPUs (AMD EPYC, Intel Xeon).", "r²SCAN+rVV10 force constants in VASP, 4 runs (99 to 103 atoms): 1,949 to 4,487 s each on 16 vCPUs (AMD EPYC, Intel Xeon).", "r²SCAN+rVV10 elastic constants in VASP, 6 runs (99 to 103 atoms): 3,006 to 7,479 s each on 16 vCPUs (AMD EPYC, Intel Xeon).", "HSE06 levels in VASP, 4 runs (99 to 103 atoms): 255 to 471 s each on 16 vCPUs (AMD EPYC, Intel Xeon).", "r²SCAN optical spectrum in VASP, 4 runs (99 to 103 atoms): 1,576 to 3,649 s each on 16 vCPUs (AMD EPYC, Intel Xeon)."]}